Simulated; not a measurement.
{"title": "Ge dissolved in orthorhombic MoN", "series": ["Ge in conducting nitrides, between the sites", "Ge in conducting nitrides, on a metal's site", "Ge in conducting nitrides, on a non-metal's site", "Guests in orthorhombic MoN, between the sites", "Guests in orthorhombic MoN, on the Mo site", "Guests in orthorhombic MoN, on the N site"], "method": "Plane-wave PAW DFT in our DFT code, in a neutral periodic cell of the ideal crystal, of fixed size, at 0 K, with no zero-point energy or spin–orbit coupling. The learned potential PET-OMat-S 1.0 proposed starting structures, and gives none of the values. r²SCAN relaxed them with quicker settings: a 2×2×2 k-mesh, a smearing of 0.2 eV, coarser grids, larger cores for a host's late metals, and plane waves that fade out around 390 eV. r²SCAN's energies are single points at those structures, on a 7×7×6 mesh (interpolated from a coarser one) with that cutoff at 510 eV and a search for lower electronic and magnetic states, and are extrapolated from a smearing of 0.1 eV to none. PBEsol, RPBE and optB86b-vdW gave single points on the coarse mesh, with spin only where r²SCAN has moments and with those structures stretched to each one's own lattice, and take r²SCAN's correction for the mesh.", "definitions": "A solution energy is that of putting one guest atom in the crystal, and is positive where that costs energy. The guest comes from diamond-cubic Ge. A removed host atom goes to a reservoir at either of two limits. Each is where the host meets that pure element (body-centred cubic Mo; N₂ gas) or, if that comes first, where the other element's vacancies cost nothing. Each method has its own limits, which are named as in r²SCAN. These are outer bounds, which ignore antisites, the host's other compounds and any that the guest would form. A relaxation volume is by how much the defect would swell the crystal at a fixed shape (which the bulk modulus also assumes), from the cell's pressure. The strain energy is roughly what that swelling would take off the solution energy, and hasn't been taken off. A route's highest saddle includes the making of any vacancy, and so is its activation energy in equilibrium, along its easiest direction. Routes and sites that aren't listed aren't compared, and may be lower.", "known_errors": "These solution energies haven't been checked against measurements. Interstitials' barriers in compounds haven't been checked against measurements. In compounds, activation energies were on average 51% off the measured ones, and 9 of 10 were too high. That misses our mark for the values. In tests, a final mesh 1.6 times as dense moved 9 solution energies by 0.03 eV on average (0.9% of their size, and 0.06 eV at most). Cells of twice the size moved 15 solution energies by 0.05 eV on average (1.4% of their size, and 0.19 eV at most). VASP in our DFT code's place moved 9 solution energies by 0.01 eV on average (0.3% of their size, and 0.03 eV at most).", "doubts": ["Some of these results are doubtful; see the notes after them."], "host": {"name": "orthorhombic MoN", "structure": "MnP type, a distortion of the NiAs stacking, as a model of the hexagonal δ phase, which is unstable at 0 K in r²SCAN", "space_group": "Pnma (62)", "r²SCAN lattice constants, Å": [5.619, 2.854, 5.016], "r²SCAN bulk modulus, GPa": 355, "supercell": "96 sites, at least 10.24 Å from their images", "formation energy, eV per atom": {"r²SCAN": -0.51, "PBEsol": -0.61, "RPBE": -0.22, "optB86b-vdW": -0.59}, "r²SCAN mean Bader charges, e": {"Mo": 1.48, "N": -1.48}, "r²SCAN chemical potentials, in eV from the pure elements'": {"Mo-rich": {"Mo": 0.0, "N": -1.03}, "N-rich": {"Mo": -1.03, "N": 0.0}}}, "sites": {"on the Mo site": {"solution energy, eV": {"against pure Mo": {"r²SCAN": 3.7, "PBEsol": 3.4, "RPBE": 3.33, "optB86b-vdW": 3.44}, "Mo-rich": {"r²SCAN": 3.7, "PBEsol": 3.4, "RPBE": 3.33, "optB86b-vdW": 3.44}, "N-rich": {"r²SCAN": 2.67, "PBEsol": 2.33, "RPBE": 2.89, "optB86b-vdW": 2.37}}, "agreement": "r²SCAN, PBEsol, RPBE and optB86b-vdW put its value against pure Mo from 3.33 to 3.70 eV, a spread of 10% of r²SCAN's value.", "in r²SCAN": {"guest's nearest atoms' distances, Å": {"N": [2.07, 2.09, 2.1, 2.33, 2.34, 2.37], "Mo": [2.67, 2.68]}, "guest's Bader charge, e": 1.34, "guest's Bader volume, Å³": 9.5, "guest's moment, μB": 0.0, "relaxation volume, Å³": 1.2, "those distances in the perfect crystal, Å": {"N": [2.15, 2.18, 2.18, 2.18, 2.18, 2.22], "Mo": [2.65, 2.65]}, "guest's distance from the site, Å": 0.11, "largest move of a host atom, Å": 0.2, "strain energy of the fixed cell, eV": 0.0, "atoms around the guest (x y z from it, Å)": "N 1.24 1.40 -0.88; N -1.28 -0.02 -1.66; N 1.30 -1.41 -0.85; N -1.62 -1.46 0.85; N -1.65 1.45 0.81; N 1.66 0.01 1.68; Mo -0.01 -1.36 2.30; Mo -0.01 1.36 2.31; Mo 2.79 0.05 -0.15; Mo -2.86 -0.05 -0.18; Mo -0.05 2.92 0.13; Mo -0.06 -2.93 0.13; Mo 0.00 -1.51 -2.68; Mo -0.01 1.48 -2.70"}}, "on the N site": {"solution energy, eV": {"against pure N": {"r²SCAN": 5.29, "PBEsol": 5.12, "RPBE": 4.41, "optB86b-vdW": 5.12}, "Mo-rich": {"r²SCAN": 4.26, "PBEsol": 3.91, "RPBE": 3.97, "optB86b-vdW": 3.93}, "N-rich": {"r²SCAN": 5.29, "PBEsol": 4.98, "RPBE": 4.41, "optB86b-vdW": 5.01}}, "agreement": "r²SCAN, PBEsol, RPBE and optB86b-vdW put its value against pure N from 4.41 to 5.29 eV, a spread of 17% of r²SCAN's value.", "in r²SCAN": {"guest's nearest atoms' distances, Å": {"Mo": [2.34, 2.35, 2.36, 2.38, 2.38, 2.38], "N": [2.87, 2.89, 2.9, 2.91, 2.95, 2.97]}, "guest's Bader charge, e": -0.56, "guest's Bader volume, Å³": 13.5, "guest's moment, μB": 0.0, "relaxation volume, Å³": 12.9, "those distances in the perfect crystal, Å": {"Mo": [2.15, 2.18, 2.18, 2.18, 2.18, 2.22]}, "guest's distance from the site, Å": 0.02, "largest move of a host atom, Å": 0.21, "strain energy of the fixed cell, eV": 0.19, "atoms around the guest (x y z from it, Å)": "Mo 1.61 -0.08 1.70; Mo -1.37 1.59 -1.07; Mo -1.37 -1.59 -1.09; Mo 1.59 1.60 -0.75; Mo -1.34 -0.03 1.97; Mo 1.59 -1.61 -0.75; N 0.01 -2.87 0.02; N 0.01 2.89 0.02; N 0.17 1.42 2.53; N 0.18 1.46 -2.50; N 0.17 -1.43 2.58; N 0.16 -1.49 -2.57; N -2.61 1.44 0.82; N -2.66 -1.44 0.86; N -2.77 -0.01 -1.73; N 2.81 -0.01 -1.69; N 3.00 1.42 0.83; N 3.04 -1.43 0.82; Mo -1.28 0.03 -3.23"}}, "added, as an interstitial": {"solution energy, eV": {"r²SCAN": 7.44, "PBEsol": 6.88, "RPBE": 6.66, "optB86b-vdW": 6.92}, "agreement": "r²SCAN, PBEsol, RPBE and optB86b-vdW put it from 6.66 to 7.44 eV, a spread of 10% of r²SCAN's value.", "in r²SCAN": {"form": "The guest is on a site of N, 0.05 Å from its centre. Empty or shared site: N (3.4 Å from the guest). An atom of N (2.7 Å from the guest) lies off the sites, 1.35 Å from an atom of N. An atom of N (3.9 Å from the guest) lies off the sites, 1.35 Å from an atom of N.", "guest's nearest atoms' distances, Å": {"Mo": [2.37, 2.38, 2.38, 2.38, 2.39, 2.4], "N": [2.68, 2.83, 2.91, 2.93, 2.94, 2.96, 3.02]}, "guest's Bader charge, e": -0.55, "guest's Bader volume, Å³": 13.5, "guest's moment, μB": 0.0, "relaxation volume, Å³": 22.0, "atoms around the guest (x y z from it, Å)": "Mo -1.44 1.54 1.07; Mo -1.40 0.04 -1.92; Mo 1.53 -1.63 0.80; Mo 1.49 -0.26 -1.85; Mo -1.41 -1.62 1.05; Mo 1.43 1.56 1.13; N 2.18 1.36 -0.78; N -0.03 2.83 0.02; N -0.04 -2.91 -0.02; N 0.12 -1.49 2.52; N 0.14 1.39 -2.59; N 0.03 -1.49 -2.55; N 0.00 1.43 2.65; N -2.68 1.41 -0.78; N -2.69 -1.48 -0.86; N 2.80 -0.03 1.70; N -2.82 -0.06 1.74; N 2.96 -1.43 -0.79", "strain energy of the fixed cell, eV": 0.55}}}, "compared": {"Mo-rich": {"lowest of these sites": {"r²SCAN": "Mo site", "PBEsol": "Mo site", "RPBE": "Mo site", "optB86b-vdW": "Mo site"}, "each route's highest saddle over the guest on its lowest site, or in a pair with a vacancy where that lies lower, eV": {"as an interstitial": {"r²SCAN": 6.71, "PBEsol": 6.68, "RPBE": 6.59, "optB86b-vdW": 6.53}, "by Mo vacancies": {"r²SCAN": 2.78, "PBEsol": 3.33, "RPBE": 2.65, "optB86b-vdW": 3.17}}, "such a pair's depth under the lowest site, with its vacancy paid for and with no clusters, eV": {"on Mo sites": {"r²SCAN": 0.06, "PBEsol": -0.3, "RPBE": 0.31, "optB86b-vdW": -0.27}}, "lowest of these routes": {"r²SCAN": "by Mo vacancies", "PBEsol": "by Mo vacancies", "RPBE": "by Mo vacancies", "optB86b-vdW": "by Mo vacancies"}}, "N-rich": {"lowest of these sites": {"r²SCAN": "Mo site", "PBEsol": "Mo site", "RPBE": "Mo site", "optB86b-vdW": "Mo site"}, "each route's highest saddle over the guest on its lowest site, or in a pair with a vacancy where that lies lower, eV": {"as an interstitial": {"r²SCAN": 8.76, "PBEsol": 8.52, "RPBE": 7.47, "optB86b-vdW": 8.42}, "by Mo vacancies": {"r²SCAN": 2.78, "PBEsol": 3.03, "RPBE": 2.65, "optB86b-vdW": 2.9}}, "such a pair's depth under the lowest site, with its vacancy paid for and with no clusters, eV": {"on Mo sites": {"r²SCAN": 1.09, "PBEsol": 0.77, "RPBE": 0.75, "optB86b-vdW": 0.81}}, "lowest of these routes": {"r²SCAN": "by Mo vacancies", "PBEsol": "by Mo vacancies", "RPBE": "by Mo vacancies", "optB86b-vdW": "by Mo vacancies"}}}, "notes_on_the_results": {"doubts": ["With the quicker settings the perfect supercell distorts by itself, and gains 0.07 eV. Its defects may distort it differently, so their energies are uncertain by about that much.", "The route as an interstitial has doubts, which its own record lists.", "The route by Mo vacancies has doubts, which its own record lists."]}, "run_times": ["r²SCAN relaxation of the perfect supercell, in our DFT code (96 atoms): 48 s on 16 vCPUs (AMD EPYC).", "r²SCAN single points at the full cutoff, on the fine mesh with a search for lower electronic states, and on the coarse mesh, in our DFT code (96 atoms): 607 s on 16 vCPUs (AMD EPYC).", "single points in PBEsol, RPBE, optB86b-vdW, in our DFT code (96 atoms): 63 s on 8 vCPUs (AMD EPYC).", "relaxations of a reference crystal or molecule in each functional, in our DFT code, 8 runs (1 to 8 atoms): 6 to 66 s each on 8 vCPUs (AMD EPYC).", "a search for single sites' forms with the learned potential PET-OMat-S 1.0, which only proposes structures, 2 runs (96 atoms): 53 to 55 s each on 4 vCPUs (AMD EPYC).", "r²SCAN relaxations of one site, in our DFT code, 2 runs (96 atoms): 106 to 110 s each on 8 vCPUs (AMD EPYC 9755).", "r²SCAN single points at the full cutoff, on the fine mesh with a search for lower electronic states, and on the coarse mesh, in our DFT code, 11 runs (96 to 97 atoms): 30 to 38 s each on one H100.", "single points in PBEsol, RPBE, optB86b-vdW, in our DFT code, 3 runs (96 to 97 atoms): 9 to 55 s each on one H100.", "a search for forms and paths with the learned potential PET-OMat-S 1.0, which only proposes structures (97 atoms): 1,403 s on 8 vCPUs (Intel Xeon).", "a stretch of the search for the lowest path, which is many r²SCAN relaxations and elastic bands, in our DFT code (97 atoms): 721 s on one H100."]}